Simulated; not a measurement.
{"formula": "BaGdCuO2(BO3)", "space_group": "P4bm", "property": "band gap", "method": {"name": "HSE06, without phonons or spin–orbit coupling", "program": "dft", "known_error": "In our tests on 44 magnetic insulators of 3d metals, HSE06 missed the measured gap, mostly an edge of absorption, by 0.7 eV on average, and was usually too wide."}, "notes": ["Excitations within a partly filled d shell can absorb light far below this gap.", "HSE06 with spin–orbit coupling isn't set up here for magnets.", "The remaining notes are on the crystal's structure and ground state.", "r²SCAN can choose the wrong magnetic order, or give one to a crystal that really has none."], "caution": "The crystal's structure or ground state is in some doubt; see the notes after the results.", "values": {"band_gap_eV": 2.9, "gap_type": "indirect", "valence_top_at": "X", "conduction_bottom_at": "M", "least_direct_gap_eV": 3.74, "least_direct_gap_at": "A", "band_gap_with_spin_orbit_eV": null}, "structure": {"cell": {"a": 5.465, "c": 7.451}, "sites": [["Ba", "2a", 0, 0, 0], ["Gd", "2a", 0, 0, 0.4924], ["Cu", "2b", 0.5, 0, 0.2777], ["B", "2b", 0.5, 0, 0.7529], ["O", "2b", 0.5, 0, 0.9387], ["O", "4c", 0.157, 0.657, 0.6641], ["O", "4c", 0.2524, 0.7524, 0.2922]], "relaxed_in": "r²SCAN", "starting_structure": "a calculated one from the Materials Project"}, "ground_state": {"method": "r²SCAN", "program": "dft", "energy_above_hull_meV_per_atom": 0, "band_gap_eV": 0.57, "magnetic_order": "antiferromagnetic", "kind_of_order_is_decided_in_this_method": false}, "notes_on_the_results": {"notes": ["The remaining notes are on the crystal's structure and ground state.", "The magnetic order is undecided, since the lowest states are too close to rank with confidence."]}, "run_times": {"this_property": ["HSE06 single point with band energies (18 atoms, 32 k-points, bands at 2 k-points, spin-polarised): 51 s on 16 vCPUs (AMD EPYC)."]}}